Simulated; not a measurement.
{"formula": "Mg2Si", "space_group": "Fm-3m", "property": "the thermal expansion, the Grüneisen parameter, and the volume and bulk modulus when warm", "method": {"name": "quasi-harmonic phonons, starting from the crystal as relaxed in r²SCAN", "program": "The DFT code; the learned potential PET-OMAD; the learned potential PET-MAD; the learned potential PET-OMat", "settings": {"functional": "PBEsol", "axes": false}, "run_in": "PBEsol", "by_quantity": ["bulk modulus: PBEsol, Reuss's bound at 300 K, on the crystal relaxed again in that", "Grüneisen parameter, linear thermal expansion: PBEsol, quasi-harmonic to first order, at 300 K, on the crystal relaxed again in that", "heat capacity: PBEsol, quasi-harmonic to first order, at constant pressure, with the electrons' part, if any, at 300 K, on the crystal relaxed again in that", "mean linear thermal expansion: PBEsol, quasi-harmonic to first order, on the crystal relaxed again in that"], "in_general": "Phonons at a few wavevectors are calculated with the crystal pulled and pushed, after relaxing it in the chosen functional. Grüneisen's relation gives the expansion, at the volume of 0 K. Further anharmonicity and magnetic disorder are left out. For 50 simple crystals at 300 K, PBEsol and r²SCAN were typically 5–10% off measurement, and one time in ten a quarter off (Adachi, 2009; Corruccini and Gniewek, 1961; others). The DFT code gives the forces and stresses. Our own scripts take the compliance and the phonons by finite differences, and sum over the modes. Learned potentials, on structures that they relaxed, usually guide the choice of wavevectors and swelling.", "caveats": ["Learned potentials only chose its wavevectors and screened its stability.", "Here the full approximation takes each frequency as a straight line in the strain. In our test on seven cubic crystals, a fifth to a third of its rise over the first-order value came from that simplification.", "This first-order formula was chosen here over the full quasi-harmonic one because it matched measured expansions better, and this crystal may have been among those compared."]}, "values": {"mean_linear_thermal_expansion_at_300_K_by_PBEsol_in_10⁻⁶/K": 14.5, "mean_linear_thermal_expansion_from_300_to_1000_K_by_PBEsol_in_10⁻⁶/K": 15.6, "mean_Grüneisen_parameter_at_300_K_by_PBEsol": 1.34, "thermal_pressure_coefficient_at_300_K_by_PBEsol_in_MPa/K": 2.37, "Reuss_bulk_modulus_at_300_K_by_PBEsol_in_GPa": "52.9 (and 55.9 at 0 K without vibrations)", "heat_capacity_at_constant_pressure_at_300_K_by_PBEsol_in_J/(K·mol_of_atoms)": 23.0, "volume_at_300_K_with_vibrations_by_PBEsol_in_Å³_per_atom": "21.43 (and 21.09 without them)", "mean_linear_thermal_expansion_at_300_K_in_the_full_quasi-harmonic_approximation_by_PBEsol_in_10⁻⁶/K": 15.4, "share_of_the_positive_part_of_the_expansion_at_300_K_that_modes_with_a_negative_Grüneisen_parameter_cancel_by_PBEsol_in_%": 0}, "structure": {"cell": {"a": 6.338}, "sites": [["Mg", "8c", 0.25, 0.25, 0.25], ["Si", "4a", 0, 0, 0]], "relaxed_in": "r²SCAN", "starting_structure": "a measured one from the Crystallography Open Database"}, "notes_on_the_results": {"notes": ["Thermal expansion, quasi-harmonic to first order, in the DFT code with PBEsol, after relaxing the crystal again in that method, to 21.09 Å³ per atom. The phonons are frozen waves at 2 special wavevectors, in supercells of up to 12 atoms, with the crystal pulled and pushed by up to 0.8%. The wavevectors were chosen by the learned potentials PET-OMAD and PET-MAD, which give 15.8 and 15.8 × 10⁻⁶/K for the mean coefficient, on structures that the potentials relaxed and DFT didn't. In our tests such a set typically missed a denser one's mean coefficient by 1%, and one time in ten by 4%.", "At 300 K the mean linear coefficient is 14.5 × 10⁻⁶/K. The mean coefficient is 7.1 at 100 K, 12.8 at 200 K, 15.2 at 400 K, 15.5 at 500 K, 15.8 at 700 K and 16.0 at 1000 K, and averages 15.6 from 300 to 1000 K. By 1300 K its mean length has changed by over 1.7%, beyond which this first-order theory isn't trusted. At face value, and if the crystal stays solid, it gives 16.0 at 1300 K. The modes and the stiffness are kept as at 0 K, so a real crystal's coefficient usually rises further when hot.", "At 300 K the coefficient is the mean Grüneisen parameter, 1.34, times the heat capacity, 1.77 J/(K cm³), over three times the bulk modulus, 54.4 GPa by Reuss's bound, all at the volume that zero-point motion gives at 0 K. The first two multiply to the thermal pressure coefficient, by which the pressure rises at fixed volume: 2.37 MPa/K. The full quasi-harmonic approximation, which lets the crystal soften as it swells, gives 15.4 × 10⁻⁶/K, which is no surer. Here the full approximation takes each frequency as a straight line in the strain. In our test on seven cubic crystals, a fifth to a third of its rise over the first-order value came from that simplification.", "The lowest third of the modes, at 143 cm⁻¹ on average and with 78% of their kinetic energy on Mg, have a Grüneisen parameter of 1.16, and add 4.4 × 10⁻⁶/K to the mean coefficient. For the middle third (222 cm⁻¹, 74% on Mg) those are 1.24 and 4.5, and for the highest (299 cm⁻¹, 52% on Si) 1.67 and 5.6. In our test, a finer set of wavevectors typically moved such a parameter by under 0.1, but by up to 0.4, and a frequency by up to 6%. No mode at these wavevectors has a negative Grüneisen parameter.", "Zero-point motion changes the static crystal's volume by +0.81%, and warming to 300 K by a further +0.80%, which makes 21.43 Å³ per atom. That takes the bulk modulus from the static crystal's 55.9 GPa to 52.9. The heat capacity at 300 K is 22.6 J/(K·mol of atoms) at constant volume, and 23.0 at constant pressure.", "The calculated modes' frequencies follow, in cm⁻¹ at the volume of 0 K, with each one's Grüneisen parameter under an even pressure in brackets. At q = (1/4, 1/4, 1/4), which stands for 25.0% of the zone: 2 × 87 (0.59), 162 (1.40), 228 (1.21), 2 × 236 (1.39), 2 × 281 (1.87), 328 (1.31). At q = (3/4, 1/4, 1/4), which stands for 75.0% of the zone: 136 (0.95), 147 (1.16), 177 (1.68), 199 (1.31), 209 (0.92), 248 (1.38), 291 (1.93), 295 (1.76), 312 (1.28). Here q is in the reciprocal axes of the conventional cell.", "In DFT the crystal is stable at the wavevectors that were calculated, near the volume that zero-point motion gives it, and hasn't been tested elsewhere. The electrons are smeared by 0.25 eV, which can hide an instability that comes from states near the Fermi level. The crystal is stable throughout the zone in the learned potentials PET-OMAD, PET-MAD and PET-OMat, on structures that the potentials relaxed and DFT didn't. Left out are defects, melting and other changes of phase, and any anharmonicity beyond the modes' shift with strain."], "on_the_method": {"caveats": ["The wavevectors were chosen by the learned potentials PET-OMAD and PET-MAD, which give 15.8 and 15.8 × 10⁻⁶/K for the mean coefficient, on structures that the potentials relaxed and DFT didn't. In our tests such a set typically missed a denser one's mean coefficient by 1%, and one time in ten by 4%.", "For the middle third (222 cm⁻¹, 74% on Mg) those are 1.24 and 4.5, and for the highest (299 cm⁻¹, 52% on Si) 1.67 and 5.6. In our test, a finer set of wavevectors typically moved such a parameter by under 0.1, but by up to 0.4, and a frequency by up to 6%."]}}, "run_times": {"this_calculation": ["PBEsol single point, 18 runs: from 1 s (3 atoms, 5×5×5 k-mesh) to 15 s (12 atoms, 128 k-points) on 4 vCPUs (Intel Xeon), summing to 2.6 min.", "PBEsol relaxation (3 atoms, 7×7×7 k-mesh, 4 steps): 2 s on 4 vCPUs (Intel Xeon).", "The learned potential PET-OMAD, relaxation, and quasi-harmonic phonons in supercells (3-atom unit cell): 31 s on 4 vCPUs (AMD EPYC).", "The learned potential PET-MAD, relaxation, and quasi-harmonic phonons in supercells (3-atom unit cell): 36 s on 4 vCPUs (AMD EPYC).", "The learned potential PET-OMat, relaxation, and quasi-harmonic phonons in supercells (3-atom unit cell): 31 s on 4 vCPUs (AMD EPYC).", "Together these used 17 vCPU-minutes."]}}